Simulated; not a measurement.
{"title": "CH₃(g) + H* → CH₄(g), at a surface N atom on H-covered InN(000-1)", "sort": "abstraction by a radical", "process": "epitaxy on InN from the vapour, or its doping, pretreatment or contamination", "equation": "CH₃(g) + H* → CH₄(g)", "surface": "H-covered InN(000-1): the face that ends in N. Three top atoms in four bear H. The site is a surface N atom. In the equation, * marks a group on the surface.", "molecules": ["the methyl radical"], "series": [{"series": "abstraction by a radical, as the crystal changes (reaction: CH₃(g) + H* → CH₄(g); face: (000-1); cover of the other sites: H)", "what_changes": "the crystal", "here": "InN, at a surface N atom, with one top atom in four uncovered"}, {"series": "abstraction by a radical, as the reaction changes (crystal: InN; face: (000-1); cover of the other sites: H; at a surface N atom, with one top atom in four uncovered)", "what_changes": "the reaction", "here": "CH₃(g) + H* → CH₄(g)"}, {"series": "abstraction by a radical, as the face changes (reaction: CH₃(g) + H* → CH₄(g); crystal: InN; cover of the other sites: H)", "what_changes": "the face", "here": "(000-1), at a surface N atom, with one top atom in four uncovered"}], "method": {"slab": "The slab has 8 atomic layers, and was built at the bulk's r²SCAN+rVV10 lattice constants. Its lowest two layers are held, as is the underside's ending of H on three dangling bonds in four and NH₃ on the fourth. The top's reconstruction and cover were chosen, and weren't tested against others. For this record DFT relaxed all but the 45 held atoms of the slab's 126 (In₄₈N₅₁H₂₇), in a periodic cell of 12.25 by 12.25 Å at 120° (1.30 nm²) that is 27.5 Å high.", "dft": "Plane-wave PAW DFT in our DFT code, with a cutoff of 510 eV (around which the plane waves fade out), a 2×2 mesh of k-points shifted from Γ by 0.5 and 0.5 of a step, Gaussian smearing of 0.02 eV and a dipole correction. Each gas is one molecule in a box, at the same cutoff. Structures were converged on r²SCAN+rVV10's own forces, to 0.03 eV/Å unless a doubt says otherwise, by our optimiser, in which a learned potential only chooses the next point. Each energy is then a single point with a search for lower electronic states, magnetic ones included. The values in HSE06-D3(BJ), rev-vdW-DF2 and RPBE are such single points on r²SCAN+rVV10's structures, and not those methods' own minima or saddles. RPBE has no dispersion term, so can put a state that dispersion binds, as it does a large adsorbed molecule, far too high.", "search": "Paths were searched with the potential PET-MAD (PET-MAD-S 1.6, learned from r²SCAN without spin), with D3(BJ) added. From 1 choice of reacting atoms it relaxed 80 poses with the bonds half made, tried to climb from 5 of them to saddles, and drove the bonds from 10 other starts, and found 10 paths, repeats included. One of the lowest paths was then tried in DFT. Each saddle has a negative curvature in DFT, and was followed down on both sides. A lower path, or another reaction altogether, may exist. Any barrier between the gas and the path's start wasn't searched for in DFT.", "zero_point_terms": "They are harmonic, from the vibrations of 9 atoms at and around the reacting bonds, with all the others held. Each is for r²SCAN+rVV10's own states, and needn't suit a method whose value is between others.", "warnings": "The optimiser's points go through the program's interface for dynamics, which can warn of a trajectory's energy whenever the search jumps to an unrelated structure. A real change of electronic state at a given structure shows against its single point, and is then listed as a doubt."}, "known_errors": ["This sort of step missed our check against measurements. Against 3 measured activation energies for an H atom to take hydrogen from silicon or diamond, with zero-point terms added and the lowest of our mechanisms for each, r²SCAN+rVV10 was off by 0.15 eV on average (131% of their mean size), and too low in each. Most of that error is diamond's, as silicon has almost no barrier.", "In 94 random steps of this kind, a second search with two to four times the tries found a path more than 0.1 eV lower, or one with no barrier, in 6, where barriers averaged 1.0 eV. Six slower ones hadn't ended, and neither search can find a mechanism that wasn't among its routes.", "On our structures, mostly of non-metals, VASP's single points repeated 133 of r²SCAN+rVV10's barriers to 0.008 eV on average (1% of their mean size), and 159 reaction energies to 0.012 eV (1%). A finer k-mesh moved such values by under 0.01 eV on average (under 1%), and by 0.17 eV at most.", "Energies are electronic ones, extrapolated to no smearing, with no zero-point, thermal or entropy terms and no spin–orbit coupling. They hold for this slab and coverage, and the slab's size wasn't varied for this case."], "reacting_bonds": {"site_and_mechanism": "the radical bonds to the H atom", "bonds_to_form": ["C127–H125"], "bonds_to_break": ["N6–H125"]}, "outcome": "One saddle was found on the path.", "values": [{"quantity": "barrier", "definition": "The energy of the saddle less that of intermediate 1.", "eV": {"r²SCAN+rVV10": 0.45, "HSE06-D3(BJ)": 0.5, "rev-vdW-DF2": 0.29, "RPBE": 0.39}, "agreement": "The slab's 3 methods with dispersion span 0.21 eV, or 47% of r²SCAN+rVV10's value.", "zero_point_term_to_add_eV": {"r²SCAN+rVV10": -0.08}}, {"quantity": "saddle's energy from the gas", "definition": "The energy of the saddle less that of the reactants apart. It's negative where the saddle lies below the gas's level.", "eV": {"r²SCAN+rVV10": 0.23, "HSE06-D3(BJ)": 0.24, "rev-vdW-DF2": 0.08, "RPBE": 0.39}, "agreement": "The slab's 3 methods with dispersion agree on the sign, and span 0.16 eV, or 70% of r²SCAN+rVV10's value. RPBE, without dispersion, has the same sign as r²SCAN+rVV10.", "zero_point_term_to_add_eV": {"r²SCAN+rVV10": -0.03}}, {"quantity": "reverse barrier", "definition": "The energy of the saddle less that of the path's end.", "eV": {"r²SCAN+rVV10": 0.41, "HSE06-D3(BJ)": 0.42, "rev-vdW-DF2": 0.35, "RPBE": 0.44}, "agreement": "The slab's 3 methods with dispersion span 0.07 eV, or 17% of r²SCAN+rVV10's value.", "zero_point_term_to_add_eV": {"r²SCAN+rVV10": -0.16}}, {"quantity": "adsorption energy", "definition": "The energy of intermediate 1 less that of the reactants apart. It's negative where the gas binds, before it reacts. Only places near the reacting sites were searched.", "eV": {"r²SCAN+rVV10": -0.22, "HSE06-D3(BJ)": -0.26, "rev-vdW-DF2": -0.21, "RPBE": 0.0}, "agreement": "The slab's 3 methods with dispersion agree on the sign, and span 0.05 eV, or 23% of r²SCAN+rVV10's value.", "zero_point_term_to_add_eV": {"r²SCAN+rVV10": 0.05}}, {"quantity": "reaction energy", "definition": "The energy of the products apart less that of the reactants apart. It's negative where the step releases energy. The surface after was relaxed from this path's end, and may not be in its lowest form.", "eV": {"r²SCAN+rVV10": 0.02, "HSE06-D3(BJ)": 0.04, "rev-vdW-DF2": -0.11, "RPBE": -0.13}, "agreement": "The slab's 3 methods with dispersion disagree on the sign, and span 0.15 eV.", "zero_point_term_to_add_eV": {"r²SCAN+rVV10": 0.09}}, {"quantity": "reaction energy before anything leaves", "definition": "The energy of the path's end less that of the reactants apart.", "eV": {"r²SCAN+rVV10": -0.17, "HSE06-D3(BJ)": -0.18, "rev-vdW-DF2": -0.26, "RPBE": -0.05}, "agreement": "The slab's 3 methods with dispersion agree on the sign, and span 0.09 eV, or 53% of r²SCAN+rVV10's value. RPBE, without dispersion, has the same sign as r²SCAN+rVV10.", "zero_point_term_to_add_eV": {"r²SCAN+rVV10": 0.13}}, {"quantity": "desorption energy of what leaves", "definition": "The energy of the products apart less that of the path's end. It includes the surface's relaxation afterwards, and no barrier to it was searched for.", "eV": {"r²SCAN+rVV10": 0.19, "HSE06-D3(BJ)": 0.22, "rev-vdW-DF2": 0.16, "RPBE": -0.08}, "agreement": "The slab's 3 methods with dispersion agree on the sign, and span 0.06 eV, or 32% of r²SCAN+rVV10's value. RPBE, without dispersion, has the opposite sign to r²SCAN+rVV10.", "zero_point_term_to_add_eV": {"r²SCAN+rVV10": -0.04}}], "rate_constants": {"about": "log₁₀ of rates in s⁻¹ over one saddle at one site, by harmonic transition-state theory. Each takes its method's energies, and r²SCAN+rVV10's quantum vibrations of the atoms that the zero-point terms cover, with those under 50 cm⁻¹ raised to that. The spread is that of the methods with dispersion. It isn't the whole error, since tunnelling, other paths, anharmonic motion and the other atoms' entropy are left out. None is given where a barrier is too low for the theory, or from a molecule that the method binds by under 3kT. They haven't been checked against measurements, and aren't rates of growth or etching.", "tables": [{"of": "From the gas over the saddle. It's for a free site and an ideal gas at 1 Torr, and holds while adsorbed molecules mostly desorb again. None is given where they would mostly fill the site.", "rates": [{"celsius": 400, "log10_per_second": {"r²SCAN+rVV10": 2.2, "HSE06-D3(BJ)": 2.1, "rev-vdW-DF2": 3.3, "RPBE": 1.0}, "spread_in_decades": 1.2}, {"celsius": 550, "log10_per_second": {"r²SCAN+rVV10": 2.5, "HSE06-D3(BJ)": 2.5, "rev-vdW-DF2": 3.5, "RPBE": 1.6}, "spread_in_decades": 1.0}, {"celsius": 700, "log10_per_second": {"r²SCAN+rVV10": 2.8, "HSE06-D3(BJ)": 2.8, "rev-vdW-DF2": 3.6, "RPBE": 2.0}, "spread_in_decades": 0.8}]}, {"of": "From intermediate 1 over the saddle. The molecule can desorb instead, so this doesn't rank gases by how readily they react.", "rates": [{"celsius": 400, "log10_per_second": {"r²SCAN+rVV10": null, "HSE06-D3(BJ)": 8.9, "rev-vdW-DF2": null, "RPBE": null}}]}, {"of": "Backwards from the path's end over the saddle. The molecule can desorb instead, so this doesn't rank gases by how readily they react.", "rates": [{"celsius": 400, "log10_per_second": {"r²SCAN+rVV10": null, "HSE06-D3(BJ)": 10.2, "rev-vdW-DF2": null, "RPBE": null}}]}]}, "notes": ["Where two minima follow each other on the path, the saddle between them wasn't located. They can differ in conformation or in bonding.", "In the potential, 10 of the 10 paths that were found reached the product with no saddle."], "states": {"about": "All of these are r²SCAN+rVV10's, unless a key names another method. An atom's number is its place in the cell, and a bonded neighbour is any atom within about 1.3 times the sum of the covalent radii, which at a saddle can be a mere contact. Energies count from the surface before the step, with any arriving gas far away. An imaginary wavenumber is from DFT's curvature along a direction that the optimiser's model gave, so its size is a lower limit. Stiff vibrations are the harmonic ones above 1300 cm⁻¹, of the atoms around the reacting bonds alone. Atoms' moments are Hirshfeld's. A slab's gap and edges are those of the whole thin slab at its k-points, surface states and underside included, so they aren't the material's own. Those points omit Γ, so they can overstate even the slab's gap, and serve only to compare states. Where a molecule has no bound empty level, its LUMO is a state of its box. The dipole is the whole cell's, and is positive where its positive end is on top.", "in_order": [{"state": "the surface before the step", "is": "a minimum", "lengths_Å": {"N6–H125": 1.02}, "stiff_vibrations_per_cm": [3434], "bonded_neighbours_Å": {"N6": "H125 1.02, In17 2.16, In16 2.17, In20 2.17", "H125": "N6 1.02"}, "bader_charges_e": {"N6": -1.41, "H125": 0.34}, "gap_eV": {"r²SCAN+rVV10": 1.37, "HSE06-D3(BJ)": 1.98}, "band_edges_from_the_vacuum_eV": {"r²SCAN+rVV10": {"highest_filled": -4.44, "lowest_empty": -3.08}, "HSE06-D3(BJ)": {"highest_filled": -4.82, "lowest_empty": -2.84}}, "dipole_e_Å": 0.2}, {"state": "the arriving gas", "is": "a molecule of CH₃", "stiff_vibrations_per_cm": [1402, 1403, 3114, 3293, 3294], "bonded_neighbours_Å": {"C127": "H130 1.08, H129 1.08, H128 1.08"}, "bader_charges_e": {"C127": -0.1}, "moments_muB": {"molecule": 1.0, "C127": 0.82}, "homo_lumo_gap_eV": {"r²SCAN+rVV10": 3.84, "HSE06-D3(BJ)": 4.4}}, {"state": "the path's start", "is": "a minimum", "energy_eV": -0.22, "lengths_Å": {"C127–H125": 2.58, "N6–H125": 1.02}}, {"state": "intermediate 1", "is": "a minimum", "energy_eV": -0.22, "lengths_Å": {"C127–H125": 2.45, "N6–H125": 1.02}, "stiff_vibrations_per_cm": [1395, 1422, 3058, 3239, 3266, 3389], "bonded_neighbours_Å": {"N6": "H125 1.02, In17 2.15, In16 2.17, In20 2.17", "H125": "N6 1.02", "C127": "H130 1.08, H129 1.08, H128 1.08"}, "bader_charges_e": {"N6": -1.42, "H125": 0.35, "C127": -0.15}, "moments_muB": {"cell": 1.0, "C127": 0.77}, "gap_eV": {"r²SCAN+rVV10": 1.36, "HSE06-D3(BJ)": 1.98}, "dipole_e_Å": 0.17}, {"state": "the saddle", "is": "a saddle", "energy_eV": 0.23, "lengths_Å": {"C127–H125": 1.31, "N6–H125": 1.28}, "angles_deg": {"N6–H125–C127": 176}, "imaginary_wavenumber_per_cm": 1448, "stiff_vibrations_per_cm": [1425, 1433, 3054, 3187, 3190], "bonded_neighbours_Å": {"N6": "H125 1.28, In17 2.14, In16 2.16, In20 2.16", "H125": "N6 1.28, C127 1.31", "C127": "H129 1.09, H130 1.09, H128 1.09, H125 1.31"}, "bader_charges_e": {"N6": -1.28, "H125": 0.26, "C127": -0.13}, "moments_muB": {"cell": 1.0, "N6": 0.42, "C127": 0.37}, "gap_eV": {"r²SCAN+rVV10": 1.01, "HSE06-D3(BJ)": 1.71}, "dipole_e_Å": 0.19}, {"state": "the path's end", "is": "a minimum", "energy_eV": -0.17, "lengths_Å": {"C127–H125": 1.09, "N6–H125": 2.56}, "bonded_neighbours_Å": {"N6": "In17 2.13, In16 2.14, In20 2.14", "H125": "C127 1.09", "C127": "H130 1.09, H129 1.09, H125 1.09, H128 1.09"}, "bader_charges_e": {"N6": -1.16, "H125": 0.0, "C127": -0.02}, "moments_muB": {"cell": 1.0, "N6": 0.77}, "gap_eV": {"r²SCAN+rVV10": 0.76, "HSE06-D3(BJ)": 1.56}, "dipole_e_Å": 0.1}, {"state": "the surface after the step", "is": "a minimum", "bonded_neighbours_Å": {"N6": "In17 2.13, In20 2.14, In16 2.14"}, "bader_charges_e": {"N6": -1.16}, "moments_muB": {"cell": 1.0, "N6": 0.77}, "gap_eV": {"r²SCAN+rVV10": 0.72, "HSE06-D3(BJ)": 1.53}, "band_edges_from_the_vacuum_eV": {"r²SCAN+rVV10": {"highest_filled": -4.55, "lowest_empty": -3.83}, "HSE06-D3(BJ)": {"highest_filled": -4.91, "lowest_empty": -3.38}}, "dipole_e_Å": 0.11}, {"state": "the leaving gas", "is": "a molecule of CH₄", "lengths_Å": {"C127–H125": 1.09}, "bonded_neighbours_Å": {"H125": "C127 1.09", "C127": "H128 1.09, H125 1.09, H129 1.09, H130 1.09"}, "bader_charges_e": {"H125": 0.0, "C127": 0.02}, "homo_lumo_gap_eV": {"r²SCAN+rVV10": 9.73, "HSE06-D3(BJ)": 10.18}}]}, "structures": {"about": "Positions in Å of the reacting groups and the atoms that hold them, with the vacuum along +z. The slab is periodic in its plane, so two bonded atoms may be printed a cell apart. The minima and saddles are r²SCAN+rVV10's.", "the path's start": "N6 4.09 3.54 17.65; In16 5.07 1.70 17.04; In17 2.04 3.54 16.99; In20 5.07 5.37 17.03; H125 4.09 3.56 18.68; C127 4.78 5.14 20.60; H128 4.57 5.98 19.95; H129 3.96 4.60 21.07; H130 5.79 4.86 20.84", "the saddle": "N6 4.10 3.54 17.58; In16 5.07 1.69 17.05; In17 2.04 3.54 16.99; In20 5.07 5.39 17.03; H125 4.07 3.60 18.86; C127 4.02 3.76 20.16; H128 3.87 4.83 20.28; H129 3.19 3.15 20.49; H130 4.99 3.40 20.51", "the path's end": "N6 4.10 3.53 17.43; In16 5.08 1.67 17.05; In17 2.02 3.54 16.98; In20 5.08 5.40 17.04; H125 3.56 3.72 19.93; C127 3.22 4.57 20.52; H128 3.36 5.49 19.94; H129 2.17 4.44 20.78; H130 3.81 4.63 21.44"}, "run_times": ["relaxations with the learned potential PET-MAD and D3(BJ) (126 atoms): 24 s on 8 vCPUs (Intel Xeon).", "search for the step's paths with the learned potential PET-MAD and D3(BJ) (130 atoms): 965 s on 16 vCPUs (AMD EPYC).", "r²SCAN+rVV10 relaxation in our DFT code, with the learned potential PET-MAD choosing the steps, 2 runs (125 to 126 atoms): 94 to 450 s each on 16 vCPUs (AMD EPYC, Intel Xeon).", "r²SCAN+rVV10 single point in our DFT code, with a search for lower electronic states, 6 runs (125 to 130 atoms): 209 to 807 s each on 16 vCPUs (AMD EPYC, Intel Xeon, Intel Xeon 6975P-C).", "r²SCAN+rVV10 relaxation of a molecule in our DFT code, with the learned potential PET-MAD choosing the steps, 2 runs (4 to 5 atoms): 38 to 46 s each on 8 vCPUs (AMD EPYC, Intel Xeon).", "r²SCAN+rVV10 single point of a molecule in our DFT code, with a search for lower electronic states, 2 runs (4 to 5 atoms): 19 to 23 s each on 8 vCPUs (AMD EPYC, AMD EPYC 9755).", "r²SCAN+rVV10 search for saddles and their ends in our DFT code, with the learned potential PET-MAD choosing the steps (130 atoms): 3,094 s on 16 vCPUs (AMD EPYC).", "rev-vdW-DF2 single point of a molecule in our DFT code, with a search for lower electronic states, 2 runs (4 to 5 atoms): 12 to 16 s each on 8 vCPUs (AMD EPYC, AMD EPYC 9755).", "RPBE single point of a molecule in our DFT code, with a search for lower electronic states, 2 runs (4 to 5 atoms): 8 to 14 s each on 8 vCPUs (AMD EPYC, Intel Xeon).", "HSE06-D3(BJ) single point of a molecule in our DFT code, with a search for lower electronic states, 2 runs (4 to 5 atoms): 12 to 17 s each on 8 vCPUs (AMD EPYC, AMD EPYC 9755).", "rev-vdW-DF2 single point in our DFT code, with a search for lower electronic states (126 atoms): 90 s on 16 vCPUs (AMD EPYC).", "RPBE single point in our DFT code, with a search for lower electronic states (126 atoms): 94 s on 16 vCPUs (AMD EPYC).", "HSE06-D3(BJ) single point in our DFT code, with a search for lower electronic states (126 atoms): 34 s on one H100.", "rev-vdW-DF2 single points on 4 structures in our DFT code, with a search for lower electronic states (130 atoms): 1,140 s on 16 vCPUs (Intel Xeon).", "RPBE single points on 4 structures in our DFT code, with a search for lower electronic states (130 atoms): 1,117 s on 16 vCPUs (AMD EPYC 9755).", "HSE06-D3(BJ) single points on 4 structures in our DFT code, with a search for lower electronic states (130 atoms): 103 s on one H100.", "r²SCAN+rVV10 force constants by finite differences in our DFT code, 5 runs (125 to 130 atoms): 1,072 to 4,736 s each on 16 vCPUs (AMD EPYC, Intel Xeon, Intel Xeon Platinum 8488C).", "r²SCAN+rVV10 force constants by finite differences in our DFT code, 2 runs (4 to 5 atoms): 78 to 90 s each on 8 vCPUs (AMD EPYC, AMD EPYC 9755)."]}